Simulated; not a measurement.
{"conductor": "Ru (hcp)", "grain_boundary": "asymmetric 8.2° tilt boundary about [0001], (1 -2 1 0)/(3 -8 5 0)", "series": ["Asymmetric tilt boundaries about [0001] in Ru (hcp)"], "method_of_the_energies": "Plane-wave PAW DFT in our DFT code, at 0 K, without vibrations or spin–orbit coupling. The periodic cell has 296 atoms, and two boundaries about 25 Å apart, which an inversion makes alike. r²SCAN relaxed its atoms (to 0.015 eV/Å, on a coarser mesh, and without the program's test for saddles) and its third vector. The energies are single points on a mesh of 24 k-points in the whole zone, in a single layer along the normal, with a Gaussian smearing of 0.15 eV extrapolated to none, and with the search for lower electronic states on. Those in PBEsol and RPBE are on r²SCAN's structures, scaled evenly to each method's own bulk volume. The plane waves fade out smoothly around 450 eV in r²SCAN, 450 eV in PBEsol and 450 eV in RPBE. The boundary's energy is the excess over the perfect crystal, strained as each grain is, on the same k-points in the plane, so that much of their error cancels.", "method_of_the_resistance": "Landauer transmission at zero bias between two semi-infinite perfect crystals, from plane-wave PAW DFT in our DFT code, in r²SCAN, PBEsol and LAK (the meta-GGA of Lebeda, Aschebrock and Kümmel), all on one structure. The junction's potential comes from a slab of 330 atoms, with about 15 Å or more of each crystal, k-points that span 38 Å or more, a Gaussian smearing of 0.1 eV and no search for lower electronic states. Each crystal's potential comes from a bulk run of its own. The plane waves fade out smoothly around 450 eV in r²SCAN, 360 eV in PBEsol and 570 eV in LAK. The conductance per area, G, is averaged over the electrons' energies at 300 K, with the atoms at rest, and is summed over 68 inequivalent k-points in r²SCAN, on a fixed mesh of 22×6. With G₁ and G₂ the perfect crystals' ballistic conductances, the specific resistance is 1/G − (1/G₁ + 1/G₂)/2, a formula that takes the arriving electrons' directions to be randomised. 1 fΩ m² is 10⁻¹⁵ Ω m². The junction is one boundary of the periodic cell, cut midway to the next on each side, and not relaxed again. The program's second, refined self-consistent run was left out.", "structure_found_by": "Learned potentials only proposed the structures. 2 independent searches, and one more from their best, made 2,551 trials on the learned NEP89 and PET-MAD-XS, many with annealing, that varied the grains' slide and the boundary's number of atoms. The learned PET-MAD ranked the best. r²SCAN relaxed 5 candidates, and this is the lowest that ended soundly, as the relaxation's mesh ranked them. No larger repeat was tried, and the search kept the boundary to a layer about 10 Å thick.", "tests": "These tests began from our usual meshes, which have a single layer of k-points along the normal. We tested one randomly drawn high-angle boundary in each of nine conductors, in r²SCAN. Grains about 1.7 times as thick changed the energy by at most 3%. Outside MoSi2, they changed the resistance by 4% in Cu and by under 2% in the rest. In six, 18 Å of each crystal in place of 11, and a finer sum over k-points, each changed the resistance by under 1%. MoSi2's changed by 7% with a longer slab and by 2% with a finer sum. Searches twice as long, from other seeds, changed the energy by at most 1.9% for eight boundaries in elemental metals and eight in compounds, but two of their resistances by 5 and 9%. For one boundary each in CoAl, RhAl, IrAl, NiSi and NiSi2, 22 Å of each crystal in place of 15 changed the resistance by at most 0.4%, though a crystal's potential had strayed by up to 0.5 eV. On 15 ordered grain boundaries in 11 conductors, 25 Å of each crystal in the slab changed the resistance by at most 0.5%. As a second code, SIESTA with TBtrans repeated 21 of our smaller general boundaries and faults in PBEsol, on the same structures and by the same formula. Of those, 9 had guests, and all were drawn at random. Our DFT code's whole resistance differed from SIESTA's by a median 0.9%, and by at most 19%.", "lab_check": "This method missed its lab check. As a share of what measured polycrystals show for each boundary crossed, which is itself uncertain by up to twofold, the median resistance of three to five clean general boundaries was about 110% in Al, 30% in Cu and 30% in Ni. Against less certain measurements it was about 110% in Ag, 50% in Au and 90% in Mo. In Zn the search gave too few boundaries to compare. Earlier studies by this method missed too, as real boundaries in bulk metals resisted more than the calculated ones. These energies haven't been compared with measurements.", "geometry": {"chosen": "As one of a series of tilts about [0001], with unlike planes on the two sides.", "lower grain": {"plane": "(1 -2 1 0)", "along_x": "[0 0 0 -1]"}, "upper grain": {"plane": "(3 -8 5 0)", "along_x": "[0 0 0 -1]"}, "disorientation_deg": 8, "that_smallest_equivalent_rotation's_axis_from_the_boundary's_normal_deg": 90, "largest_strain_of_either_grain_in_the_plane_percent": 0.52, "r²SCAN_lattice_constants_A": [2.704, 2.704, 4.262]}, "doubts": ["Some of these results are doubtful; see the notes after them."], "energy_J_m2": {"r²SCAN": 1.46, "PBEsol": 1.54, "RPBE": 1.33}, "second_code": {"about": "The energy in J/m², from r²SCAN single points without spin in both programs, on the same structures and the same coarser k-points. VASP's cutoff is 600 eV.", "our DFT code": 1.544, "VASP": 1.524, "difference_percent": -1.3}, "resistance": {"r²SCAN": {"specific_resistance_fOhm_m2": 0.278, "conductance_per_fOhm_m2": 1.039, "perfect_crystal's_ballistic_conductance_per_fOhm_m2": {"lower grain": 1.45, "upper grain": 1.47}, "percent_of_channels_reflected": {"lower grain": 28.5, "upper grain": 29.2}, "percent_that_must_reflect_for_want_of_a_channel_at_the_same_wavevector_of_this_cell": {"lower grain": 3.0, "upper grain": 5.0}, "change_in_the_resistance_on_every_other_k_point_percent": 2.2}, "PBEsol": {"specific_resistance_fOhm_m2": 0.276, "conductance_per_fOhm_m2": 1.034, "perfect_crystal's_ballistic_conductance_per_fOhm_m2": {"lower grain": 1.44, "upper grain": 1.45}, "percent_of_channels_reflected": {"lower grain": 28.2, "upper grain": 28.9}, "percent_that_must_reflect_for_want_of_a_channel_at_the_same_wavevector_of_this_cell": {"lower grain": 3.0, "upper grain": 5.0}, "change_in_the_resistance_on_every_other_k_point_percent": 2.3}, "LAK": {"specific_resistance_fOhm_m2": 0.283, "conductance_per_fOhm_m2": 1.038, "perfect_crystal's_ballistic_conductance_per_fOhm_m2": {"lower grain": 1.46, "upper grain": 1.48}, "percent_of_channels_reflected": {"lower grain": 29.0, "upper grain": 29.7}, "percent_that_must_reflect_for_want_of_a_channel_at_the_same_wavevector_of_this_cell": {"lower grain": 4.0, "upper grain": 5.0}, "change_in_the_resistance_on_every_other_k_point_percent": 1.5}}, "its_range_across_methods_as_percent_of_their_mean": 2.4, "resistivity_that_one_such_boundary_across_a_line_every_10_nm_would_add_uOhm_cm": {"r²SCAN": 2.78, "PBEsol": 2.76, "LAK": 2.83}, "resistance_over_that_of_a_wall_that_scatters_every_electron_at_random": {"r²SCAN": 0.41, "PBEsol": 0.4, "LAK": 0.42}, "copper_by_the_same_methods": {"of": "the mean of six asymmetric high-angle grain boundaries", "specific_resistance_fOhm_m2": {"r²SCAN": 0.185, "PBEsol": 0.184, "LAK": 0.19}, "this_one's_over_that": {"r²SCAN": 1.5, "PBEsol": 1.5, "LAK": 1.5}}, "another_form_of_this_boundary": {"about": "In r²SCAN, the next form, as the relaxation's mesh ranked them.", "energy_J_m2": 1.6, "specific_resistance_fOhm_m2": 0.327}, "the_boundary": {"about": "In r²SCAN, against the perfect crystal with as many atoms. An atom is disturbed if its dozen or so nearest neighbours lie, as a root mean square, over 0.26 Å from their places on either side.", "repeat's_area_A2": 80.3, "excess_volume_A3_per_A2": 0.17, "disturbed_atoms_per_nm2": 12.5, "thickness_of_their_layer_A": 4.3, "change_in_pairs_within_3.24_A_per_nm2": {"Ru–Ru": -7.5}, "shortest_distances_A": {"Ru–Ru": {"here": 2.2, "in_the_bulk": 2.64}}, "roomiest_hole's_distance_to_its_atoms_A": {"here": 2.26, "in_the_bulk": 1.89}}, "structure": {"repeat_in_the_plane_A": [[4.2623, 0.0, 0.0], [0.0, 18.8316, 0.0]], "lower_crystal": {"fills_the_heights_below_A": -0.675, "vectors_A": [[-4.2623, 0.0, 0.0], [0.0, -4.7079, 0.0], [0.0, 2.354, 1.3499]], "atoms_A": [["Ru", 3.197, 10.199, -1.35], ["Ru", 1.066, 10.986, 0.0]]}, "atoms_between_A": [["Ru", 1.065, 15.693, -0.072], ["Ru", 3.197, 12.557, -0.063], ["Ru", 3.197, 17.259, -0.042], ["Ru", 1.065, 10.989, -0.028], ["Ru", 3.197, 7.843, 0.028], ["Ru", 1.065, 1.573, 0.042], ["Ru", 1.065, 6.275, 0.063], ["Ru", 3.197, 3.138, 0.072], ["Ru", 3.198, 14.91, 1.275], ["Ru", 1.065, 13.341, 1.28], ["Ru", 1.065, 18.059, 1.319], ["Ru", 3.197, 10.189, 1.326], ["Ru", 1.065, 8.623, 1.373], ["Ru", 3.197, 0.795, 1.387], ["Ru", 3.197, 5.486, 1.418], ["Ru", 1.065, 3.924, 1.427], ["Ru", 1.065, 15.71, 2.616], ["Ru", 3.197, 12.543, 2.624], ["Ru", 3.197, 17.279, 2.653], ["Ru", 1.065, 10.973, 2.665], ["Ru", 3.197, 7.828, 2.731], ["Ru", 1.065, 1.589, 2.753], ["Ru", 1.065, 6.263, 2.773], ["Ru", 3.198, 3.147, 2.782], ["Ru", 3.197, 14.911, 3.94], ["Ru", 1.065, 13.339, 3.953], ["Ru", 1.065, 18.082, 4.012], ["Ru", 3.197, 10.171, 4.018], ["Ru", 1.066, 8.605, 4.077], ["Ru", 3.197, 0.821, 4.115], ["Ru", 3.197, 5.481, 4.144], ["Ru", 1.065, 3.921, 4.154], ["Ru", 1.065, 15.721, 5.267], ["Ru", 3.198, 12.524, 5.287], ["Ru", 3.198, 17.298, 5.323], ["Ru", 1.065, 10.956, 5.351], ["Ru", 3.197, 7.815, 5.446], ["Ru", 1.065, 6.256, 5.505], ["Ru", 1.065, 1.607, 5.513], ["Ru", 3.197, 3.158, 5.53], ["Ru", 3.197, 14.907, 6.572], ["Ru", 1.065, 13.331, 6.601], ["Ru", 3.197, 10.16, 6.706], ["Ru", 1.066, 18.103, 6.71], ["Ru", 1.066, 8.592, 6.791], ["Ru", 3.197, 5.483, 6.895], ["Ru", 3.197, 0.856, 6.906], ["Ru", 1.066, 3.932, 6.909], ["Ru", 1.066, 15.716, 7.876], ["Ru", 3.197, 17.256, 7.909], ["Ru", 3.197, 12.523, 7.941], ["Ru", 1.065, 10.958, 8.022], ["Ru", 3.197, 7.814, 8.176], ["Ru", 1.065, 6.244, 8.272], ["Ru", 1.065, 1.656, 8.321], ["Ru", 3.197, 3.178, 8.325], ["Ru", 3.197, 14.9, 9.159], ["Ru", 1.066, 13.359, 9.233], ["Ru", 1.067, 18.114, 9.35], ["Ru", 3.197, 10.199, 9.392], ["Ru", 1.066, 8.639, 9.498], ["Ru", 3.198, 5.506, 9.7], ["Ru", 3.198, 0.886, 9.731], ["Ru", 1.066, 3.9, 9.795], ["Ru", 1.065, 15.685, 10.439], ["Ru", 3.197, 17.244, 10.471], ["Ru", 3.197, 12.578, 10.586], ["Ru", 1.066, 11.036, 10.687], ["Ru", 3.197, 7.928, 10.904], ["Ru", 1.066, 6.363, 11.018], ["Ru", 3.197, 3.144, 11.244], ["Ru", 1.066, 1.571, 11.362], ["Ru", 3.197, 14.907, 11.748], ["Ru", 1.066, 13.414, 11.858], ["Ru", 3.197, 10.36, 12.089], ["Ru", 1.066, 8.806, 12.207], ["Ru", 3.198, 5.691, 12.441], ["Ru", 1.066, 4.093, 12.574], ["Ru", 3.197, 17.418, 12.667], ["Ru", 1.066, 15.88, 12.925], ["Ru", 3.199, 1.13, 13.071], ["Ru", 3.197, 12.789, 13.243], ["Ru", 1.066, 11.252, 13.37], ["Ru", 3.198, 8.164, 13.631], ["Ru", 1.066, 18.432, 13.664], ["Ru", 1.066, 6.605, 13.762], ["Ru", 3.197, 3.587, 14.142], ["Ru", 3.197, 15.299, 14.309], ["Ru", 1.066, 2.085, 14.365], ["Ru", 1.067, 13.767, 14.465], ["Ru", 3.198, 10.641, 14.783], ["Ru", 1.067, 9.095, 14.915], ["Ru", 3.198, 17.803, 15.208], ["Ru", 3.198, 6.046, 15.242], ["Ru", 1.066, 4.519, 15.45], ["Ru", 1.067, 16.286, 15.464], ["Ru", 3.198, 13.145, 15.872], ["Ru", 3.198, 1.504, 15.88], ["Ru", 1.066, 11.593, 16.027], ["Ru", 1.067, 18.803, 16.284], ["Ru", 3.197, 8.52, 16.364], ["Ru", 1.066, 6.984, 16.528], ["Ru", 3.199, 15.685, 16.876], ["Ru", 3.197, 3.958, 16.928], ["Ru", 1.067, 14.133, 17.082], ["Ru", 1.067, 2.433, 17.165], ["Ru", 3.198, 11.023, 17.457], ["Ru", 1.066, 9.477, 17.621], ["Ru", 3.198, 18.217, 17.773], ["Ru", 3.198, 6.426, 17.99], ["Ru", 1.067, 16.669, 18.055], ["Ru", 1.066, 4.894, 18.197], ["Ru", 3.198, 13.54, 18.504], ["Ru", 3.198, 1.866, 18.662], ["Ru", 1.067, 11.996, 18.685], ["Ru", 1.067, 0.335, 18.973], ["Ru", 3.198, 8.914, 19.069], ["Ru", 1.067, 7.375, 19.249], ["Ru", 3.198, 16.072, 19.489], ["Ru", 3.199, 4.335, 19.673], ["Ru", 1.067, 14.524, 19.711], ["Ru", 1.067, 2.806, 19.913], ["Ru", 3.198, 11.421, 20.122], ["Ru", 1.067, 9.876, 20.309], ["Ru", 3.198, 18.578, 20.43], ["Ru", 1.068, 17.04, 20.691], ["Ru", 3.199, 6.814, 20.71], ["Ru", 1.067, 5.279, 20.925], ["Ru", 3.199, 13.94, 21.146], ["Ru", 1.067, 12.394, 21.35], ["Ru", 3.199, 2.232, 21.379], ["Ru", 1.068, 0.698, 21.646], ["Ru", 3.198, 9.312, 21.757], ["Ru", 1.067, 7.772, 21.954], ["Ru", 3.199, 16.45, 22.135], ["Ru", 1.067, 14.908, 22.364], ["Ru", 3.199, 4.715, 22.385], ["Ru", 1.068, 3.18, 22.617], ["Ru", 3.199, 11.82, 22.793], ["Ru", 1.067, 10.277, 22.99], ["Ru", 3.199, 0.115, 23.104], ["Ru", 1.068, 17.409, 23.357], ["Ru", 3.199, 7.205, 23.408], ["Ru", 1.067, 5.667, 23.622], ["Ru", 3.199, 14.329, 23.81], ["Ru", 1.068, 12.787, 24.022], ["Ru", 3.199, 2.603, 24.075], ["Ru", 1.068, 1.067, 24.33], ["Ru", 3.199, 9.71, 24.44], ["Ru", 1.068, 8.168, 24.642], ["Ru", 3.199, 16.828, 24.807], ["Ru", 1.068, 15.289, 25.039]], "upper_crystal": {"fills_the_heights_above_A": 25.056, "vectors_A": [[-4.2623, 0.0, 0.0], [0.0, -18.8316, 0.0], [0.0, 7.1099, 0.3351]], "atoms_A": [["Ru", 3.199, 14.325, 23.771], ["Ru", 1.068, 15.283, 25.001]]}}, "notes_on_the_results": {"doubts": ["Fewer than two of the independent searches ended on a form that r²SCAN puts within 0.03 J/m² of this one, so a lower one may well exist.", "A candidate that r²SCAN put 1.01 J/m² (69%) lower was set aside, since even a grain's middle had left the crystal's sites. That gain may come only from the cell's two boundaries meeting, but between thicker grains this one may spread further."]}, "run_times": ["r²SCAN relaxation of the bulk, in our DFT code (2 atoms): 11 s on 16 vCPUs (AMD EPYC).", "r²SCAN relaxation of the two strained crystals, in our DFT code (2 atoms): 21 s on one H200.", "search for the boundary's low forms, on the learned potentials NEP89, PET-MAD-XS and PET-MAD, 3 runs: 2,991 to 3,114 s each on 32 vCPUs (AMD EPYC, Intel Xeon).", "r²SCAN relaxation of a form of the boundary, in our DFT code, 5 runs (290 to 298 atoms): 23 to 51 s each on one H100.", "r²SCAN single points of the grains' perfect crystals, in our DFT code (2 atoms): 6 s on one H200.", "r²SCAN single point of the bicrystal, in our DFT code (296 atoms): 117 s on one H100.", "r²SCAN single points of the grains' perfect crystals, in our DFT code (2 atoms): 12 s on one H100.", "PBEsol relaxation of the bulk, in our DFT code (2 atoms): 8 s on 16 vCPUs (AMD EPYC).", "PBEsol single point of the bicrystal, in our DFT code (296 atoms): 62 s on one H100.", "PBEsol single points of the grains' perfect crystals, in our DFT code (2 atoms): 12 s on one H100.", "RPBE relaxation of the bulk, in our DFT code (2 atoms): 9 s on 16 vCPUs (AMD EPYC).", "RPBE single point of the bicrystal, in our DFT code (296 atoms): 76 s on one H100.", "RPBE single points of the grains' perfect crystals, in our DFT code (2 atoms): 19 s on one H100.", "r²SCAN transmission in our DFT code, 2 runs (327 to 330 atoms): 234 s each on one H100.", "PBEsol transmission in our DFT code (330 atoms): 195 s on one H100.", "LAK transmission in our DFT code (330 atoms): 285 s on one H100.", "single point in our DFT code, with no result as it stopped with an error: 3 s on one H100.", "r²SCAN single point of the bicrystal, in our DFT code (290 atoms): 7,056 s on 32 vCPUs (Intel Xeon)."]}